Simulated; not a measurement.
{"film": "amorphous Ga–Zn oxide (Ga:Zn = 1:2)", "defect": "an oxygen vacancy", "method": "Plane-wave PAW DFT in VASP 6.6.1, with the potentials In_d, Ga_d_GW, Zn, O and H, at 450 eV, in a periodic amorphous cell of about 72 metal atoms, made self-consistent at the one k-point (¼, ¼, ¼). Each run begins with a rough one in PBEsol, which in a charged cell gives a BRMIX warning, as it starts from neutral atoms. Every run is a single point at a structure that r²SCAN relaxed in our DFT code, in a cell that a learned potential had quenched. A defect's structure is a minimum from a search about one site. It needn't be the lowest there, nor its charge the stable one. The cell has one defect for about 100 O, and a uniform background cancels any charge. Its O are matched to the perfect film's by the least movement, which also names any vacant site, and a distance from the defect is from the nearest of that site and its H. r²SCAN and LAK are meta-GGAs, and HSE06 is a screened hybrid. A shift is a core electron's binding energy, as XPS sees it, less its element's mean in the perfect cell. An initial-state shift has no hole, and is that of the depth of r²SCAN's 1s level, for the metals too. A shift with the hole comes from the cost in total energy of taking an electron from one atom's O 1s, In 3d, Ga 2p or Zn 2p shell and out of the cell, while the valence electrons relax, without spin, and the atoms and the other core electrons are held. That cost less the 1s level's depth is set against its mean over eight O, or two atoms of that metal, drawn at random from the perfect cell, and the difference is added to the initial-state shift. A defect's cell is aligned with the perfect one on the levels of the half of the atoms that lie furthest from the defect. The atoms described are any hydroxyl's O, the nearest metal to any H on metal and, where electrons are trapped, the nearby metal or pair of metals whose spheres gain most s electrons in r²SCAN. Beside an H, those must also match the metals that hold the electrons in our DFT code. If that leaves no O or no metal, the most changed one is added, which is that within 4 Å whose 1s level the defect moves most, up or down. In, Ga and Zn count as bonded to O within 2.65, 2.35 and 2.5 Å, and to H within 2.45, 2.2 and 2.25, and H to O within 1.3.", "film's_making": "The film is modelled by 7 cubic, periodic and stoichiometric cells of 156 atoms, with no surface and no hydrogen of their own. A learned potential cooled each from a melt, at 30 K/ps from 1,900 to 700 K, at no pressure. Most compositions were cooled more slowly, but those like this one then tend to crystallise. 1 more of this film's cells was dropped for beginning to crystallise. r²SCAN relaxed the cells to zero pressure, though a cube keeps a shear stress of about 1 GPa, and aged them: it put a vacancy (neutral, and +2) or a proton at each O, or a hydride beside each metal atom, relaxed, undid that and relaxed again, and kept any form that was over 0.04 eV lower with no O–O or metal–metal bond. A wider search can still find lower ones. A sputtered or ALD film isn't made so, and its structure may differ.", "known_errors": "An initial-state shift can have the wrong sign beside a defect: in our first 450 or so defects, r²SCAN's hole added 0.4 to 1.0 eV at a hydroxyl, and took 0.3 to 1.0 eV from a metal with trapped electrons, 0.2 ± 0.1 from a hydride's metal and 0.1 ± 0.2 from an O beside a vacancy. Beside a charged defect that was alone, with no free carriers, the shifts would be roughly 0.2 eV higher for each positive charge and lower for each negative one, which can be 100% of them, and that isn't added. The few drawn atoms leave the zero of the shifts with a hole unsure by about 0.04 eV, or 8% of a shift of 0.5 eV. In five defects' cells, a cutoff of 600 eV or four k-points moved r²SCAN's shifts by at most 0.01 eV, or 2% of their mean size. Between gases, such shifts were within about 5% of those of PySCF with all electrons, though each metal had only two or three gases. No larger cell was tried, and no second code has repeated a film.", "lab_check": "Against hydroxyls' measured O 1s shifts in eight crystalline hydroxides and oxyhydroxides, r²SCAN's were 14% (0.16 eV) off on average, mostly too small, which passes our bar of 25%. LAK's and HSE06's were 12% off. In amorphous InGaZnO₄, ZnGa₂O₄ and ZnAl₂O₄, seven separations of O 1s from a metal's line, less the same in that metal's own oxide, were 92% (0.23 eV) off in r²SCAN, which misses that bar, though the sources themselves scatter by 0.1 to 0.3 eV. The shifts of metal–metal bonds in GaSe and InSe had the right sign and were 33% too small, but are too few for a test. No shift at a vacancy or a hydride was checked.", "series": "XPS shifts: oxygen vacancies in amorphous Ga–Zn oxide (Ga:Zn = 1:2)", "cell": {"name": "cell 5, site 113", "atoms_with_no_defect": "Ga24 Zn48 O84", "side_Å": 12.67, "film's_density_g/cm³": 5.14}, "charge": "+2", "metals_about_the_vacant_site_in_the_perfect_film": "GaZn2", "atoms_within_4_Å_of_the_defect_or_described_below,_by_their_numbers_in_this_cell,_xyz_in_Å": "the vacant site: 0.00 0.00 0.00; Zn 31: 1.16 -1.77 -0.89; O 141: -2.35 -0.30 0.92; Zn 56: -2.19 -0.92 -0.94; O 105: -0.55 2.28 -1.28; O 82: -0.75 -2.12 -1.48; O 75: 1.19 0.19 2.59; Ga 14: 1.24 1.93 1.77; O 150: 0.85 -2.72 0.73; O 72: 2.44 -0.61 -1.57; Zn 27: 1.09 -1.75 2.33; Zn 64: 2.70 1.20 -1.08; O 133: -0.55 2.56 1.77; O 128: 1.99 2.52 0.22; Zn 28: -2.17 1.45 2.04; Ga 22: -1.04 1.60 -2.85; O 113: -2.51 0.43 -2.43; Ga 2: -2.29 -1.55 2.32; Zn 36: -0.87 -3.52 0.10; Zn 32: -1.32 3.52 -0.01; O 137: -0.70 -2.05 3.21; Zn 44: 1.05 3.46 -1.42; O 153: 0.11 0.60 -3.88", "atoms": [{"line": "O 1s of atom 82", "is": "the most changed O within 4 Å", "neighbours_(and_how_many_O_each_metal_has)": "Ga at 1.87 Å (4 O), Zn at 1.96 Å (4 O), Zn at 2.03 Å (4 O), Zn at 2.12 Å (4 O)", "from_the_defect_Å": 2.69, "in_the_perfect_film": "Ga at 1.84 Å (4 O), Zn at 2.05 Å (4 O), Zn at 2.05 Å (4 O), Zn at 2.09 Å (4 O)", "moved_from_there_Å": 0.1, "initial-state_shift_in_r²SCAN_eV": 0.73, "of_which_the_change_from_the_perfect_film_eV": 0.44, "shift_with_the_hole_eV": {"r²SCAN": 0.67, "LAK": 0.67, "HSE06": 0.69}}, {"line": "Zn 2p of atom 31", "is": "the most changed metal within 4 Å", "neighbours": "O at 1.85, 1.90, 2.03 and 2.31 Å; nearest metal Zn at 2.82 Å", "from_the_defect_Å": 2.3, "in_the_perfect_film": "O at 1.89, 1.91, 1.95 and 2.09 Å; nearest metal Zn at 2.84 Å", "moved_from_there_Å": 0.39, "initial-state_shift_in_r²SCAN_eV": 0.54, "of_which_the_change_from_the_perfect_film_eV": 0.81, "shift_with_the_hole_eV": {"r²SCAN": 0.56, "LAK": 0.58, "HSE06": 0.56}}], "other_atoms_within_4_Å": {"columns": "the atom (and its neighbours), its distance from the defect in Å, its initial-state shift in r²SCAN, and the change in that from the perfect film, in eV", "rows": ["O 141 (GaZn3) 2.54 0.26 0.16", "Zn 56 (4 O) 2.56 0.42 0.35", "O 105 (GaZn2) 2.67 -0.48 0.19", "O 75 (Ga2Zn) 2.85 0.27 0.09", "Ga 14 (4 O) 2.90 0.37 0.56", "O 150 (Zn4) 2.94 0.08 0.15", "O 72 (GaZn3) 2.96 0.30 0.03", "Zn 27 (4 O) 3.11 -0.18 -0.04", "Zn 64 (4 O) 3.15 -0.06 -0.07", "O 133 (GaZn3) 3.16 0.51 0.07", "O 128 (GaZn3) 3.22 -0.13 0.09", "Zn 28 (4 O) 3.31 0.09 0.03", "Ga 22 (4 O) 3.43 -0.05 0.04", "O 113 (Ga2Zn2) 3.52 0.93 0.11", "Ga 2 (5 O) 3.61 0.40 -0.04", "Zn 36 (4 O) 3.63 -0.01 0.19", "Zn 32 (4 O) 3.76 0.01 0.02", "O 137 (GaZn3) 3.87 0.44 -0.10", "Zn 44 (4 O) 3.89 -0.32 0.01", "O 153 (GaZn2) 3.93 0.22 0.01"]}, "initial-state_shifts_in_r²SCAN_of_the_cell's_83_O": {"mean_change_from_the_perfect_film_of_the_11_within_4_Å_eV": 0.11, "greatest_eV": {"here": 0.93, "at_the_same_sites_in_the_perfect_film": 0.82}, "number_over_+0.8_eV": {"here": 1, "at_the_same_sites_in_the_perfect_film": 1}}, "rough_addition_to_the_shifts_beside_the_defect_if_it_were_alone,_with_no_background_or_free_carriers,_as_a_point_charge_in_the_film's_calculated_static_permittivity_eV": 0.5, "mean_seconds_for_one_hole_on_16_vCPUs,_with_the_last_two_starting_from_r²SCAN's_orbitals": {"the start in PBEsol": 262, "r²SCAN": 316, "LAK": 348, "HSE06": 2244}, "run_times": ["r²SCAN ground state, with core levels and field gradients, in VASP, 2 runs (155 to 156 atoms): 471 to 606 s each on 16 vCPUs (AMD EPYC, Intel Xeon).", "single points with a core hole in r²SCAN, then LAK, then HSE06, in VASP, 2 runs (155 atoms): 2,649 to 3,693 s each on 16 vCPUs (AMD EPYC, Intel Xeon).", "LAK ground state, with core levels and field gradients, in VASP (155 atoms): 696 s on 16 vCPUs (AMD EPYC).", "HSE06 ground state, with core levels and field gradients, in VASP (155 atoms): 3,102 s on 16 vCPUs (Intel Xeon)."]}